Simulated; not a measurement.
{"formula": "MgCd4Se5", "space_group": "R3m", "property": "band gap", "method": {"name": "HSE06, without phonons or spin–orbit coupling, but for the values that name the coupling", "program": "dft", "known_error": "In our tests on 150 semiconductors to which it gave 1 to 4 eV, HSE06 missed the measured gap by 0.3 eV on average, and was up to about 1 eV too narrow in ionic ones."}, "notes": ["The change that spin–orbit coupling makes to the gap is from HSE06 made self-consistent with it.", "In our tests on 16 gaps under 4 eV, HSE06 with the coupling was 0.2 eV narrower than measured on average, and it can be 1 eV narrower in an ionic crystal."], "structure": {"cell": {"a": 4.291, "c": 52.52}, "sites": [["Mg", "3a", 0, 0, 0], ["Cd", "3a", 0, 0, 0.1998], ["Cd", "3a", 0, 0, 0.3981], ["Cd", "3a", 0, 0, 0.6005], ["Cd", "3a", 0, 0, 0.7991], ["Se", "3a", 0, 0, 0.1495], ["Se", "3a", 0, 0, 0.3477], ["Se", "3a", 0, 0, 0.5503], ["Se", "3a", 0, 0, 0.7488], ["Se", "3a", 0, 0, 0.9512]], "relaxed_in": "r²SCAN+rVV10", "starting_structure": "a calculated one from the Alexandria database"}, "values": {"band_gap_eV": 1.77, "gap_type": "direct", "valence_top_at": "Γ", "conduction_bottom_at": "Γ", "least_direct_gap_eV": 1.77, "band_gap_with_spin_orbit_eV": 1.63, "least_direct_gap_with_spin_orbit_eV": 1.63}, "ground_state": {"method": "r²SCAN+rVV10", "program": "dft", "energy_above_hull_meV_per_atom": 7, "band_gap_eV": 1.28, "magnetic_order": "none"}, "run_times": {"this_property": ["HSE06 single point, 2 runs (10 atoms): 47 s (64 k-points) and 64 s (49 k-points) on 16 vCPUs (AMD EPYC).", "r²SCAN+SOC single point with band energies (10 atoms, 25 k-points, with a search for the band edges): 3.2 min on 16 vCPUs (AMD EPYC).", "HSE06+SOC single point (10 atoms, 49 k-points): 8.5 min on 16 vCPUs (AMD EPYC).", "r²SCAN single point, 2 runs (10 atoms): 8 s (49 k-points) and 21 s (169 k-points) on 4 vCPUs (AMD EPYC).", "r²SCAN single point with band energies, 2 runs (10 atoms, 49 k-points): 9 s (bands at 3 k-points) and 21 s (bands at 28 k-points) on 4 vCPUs (AMD EPYC).", "Together these used 3.7 vCPU-hours."]}}